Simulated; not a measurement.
{"formula": "BiTaF8", "space_group": "P2_1/m", "property": "relaxed structure and formation energy", "method": {"name": "r²SCAN+rVV10", "program": "dft", "known_error": "On layered crystals in our tests, it missed measured formation enthalpies by 0.08 eV per atom and volumes by 1.9% on average; but in 131 F-rich crystals, r²SCAN+rVV10, mostly without a U, made every volume smaller than the measured one, by 6% on average. Its competing phases and elements may have used any of our builds. Put on one zero, their energies agreed within 0.13 meV per atom in nine of ten, but about one magnetic run in fifty ended in another state."}, "notes": ["A learned potential took the relaxation's first steps, and DFT finished it. No distortion of lower symmetry was looked for, except any that an order of spins or orbitals brings, so the crystal may be unstable against one.", "The values with spin–orbit coupling rest on a further run, with no atom moved. All the others leave it out. In our tests on four compounds of Pb, formation energies lay 0.12 eV per atom below measured enthalpies on average without the coupling, and 0.03 below with it.", "The hull is built from a list of measured and predicted phases of these elements, in the same method. Most of those were relaxed by a learned potential and then loosely by DFT, which in a few left the potential's cell as it was.", "In our tests the cohesive energies of 22 transition metals missed by 0.4 eV per atom on average, and a compound carries its elements' errors in proportion.", "Without spin–orbit coupling, which lowers free atoms of Tl, Pb, Bi and Po, the cohesive energy is too high.", "A label such as F1 counts that element's sites, in the structure's order.", "The formation energy is relative to rhombohedral Bi, bcc Ta and F₂ molecules.", "Our list of phases has no other structure of this formula, so none was compared.", "Without spin–orbit coupling, the gap in r²SCAN+rVV10 of a compound of Pb, Bi or Po can be far wider than the real one, as it is in PbTe and Bi₂Te₃.", "With spin–orbit coupling a gap in r²SCAN+rVV10 is usually too narrow, so it needn't be nearer the real one than the gap without."], "values": {"formation_energy_eV_per_atom": -3.151, "energy_above_hull_meV_per_atom": 10, "cohesive_energy_eV_per_atom": 4.95, "band_gap_eV": 5.15, "gap_is_direct": false, "least_direct_gap_eV": 5.22, "density_g_per_cm3": 6.18, "volume_Å3_per_atom": 14.57, "magnetic_order": "none", "formation_energy_with_spin_orbit_eV_per_atom": -3.09, "band_gap_with_spin_orbit_eV": 4.76, "least_direct_gap_with_spin_orbit_eV": 4.82, "dimensions_of_bonding": 2, "is_polar": false, "nearest_neighbours_Å": {"Ta–F": 1.85, "Bi–F": 2.19}, "neighbours": {"Bi": "9 F at 2.19 to 2.73 Å", "Ta": "6 F at 1.85 to 1.99 Å [TaF₆ octahedron, angles 82 to 98°]", "F1": "1 Ta at 1.85 Å", "F2, F3 and F6": "1 Ta at 1.89 to 1.93 Å and 1 Bi at 2.48 to 2.73 Å (Ta–F–Bi 131 to 169°)", "F4": "1 Ta at 1.99 Å and 1 Bi at 2.35 Å (Ta–F–Bi 142°)", "F5": "2 Bi at 2.19 and 2.34 Å (110° apart)"}, "shortest_distances_of_other_pairs_Å": {"Bi–Bi": 3.71}, "lowest_mixture_of_other_formulas": [{"formula": "TaF5", "space_group": "C2/m", "share_of_atoms": 0.6, "formation_energy_eV_per_atom": -3.488, "structure_is_from": "the Materials Project"}, {"formula": "BiF3", "space_group": "Pnma", "share_of_atoms": 0.4, "formation_energy_eV_per_atom": -2.671, "structure_is_from": "the Materials Project"}], "energy_above_that_mixture_meV_per_atom": 10}, "structure": {"cell": {"a": 6.305, "b": 6.737, "c": 7.089, "beta": 104.58}, "sites": [["Bi", "2e", 0.0712, 0.25, 0.4247], ["Ta", "2e", 0.6896, 0.25, 0.8152], ["F", "2e", 0.4525, 0.25, 0.9244], ["F", "2e", 0.5016, 0.25, 0.5605], ["F", "2e", 0.8842, 0.25, 0.0727], ["F", "2e", 0.9575, 0.25, 0.7157], ["F", "4f", 0.196, 0.5338, 0.6097], ["F", "4f", 0.2777, 0.029, 0.2019]], "relaxed_in": "r²SCAN+rVV10", "before_relaxation": {"source": "a guess, made by putting other elements into another crystal's structure, and relaxing or resizing it with learned potentials", "space_group": "P2_1/m", "cell": {"a": 6.454, "b": 6.779, "c": 7.126, "beta": 104.94}, "sites": [["Bi", "2e", 0.07, 0.25, 0.4265], ["Ta", "2e", 0.6924, 0.25, 0.8132], ["F", "2e", 0.4666, 0.25, 0.9292], ["F", "2e", 0.4965, 0.25, 0.5638], ["F", "2e", 0.8887, 0.25, 0.0687], ["F", "2e", 0.952, 0.25, 0.7106], ["F", "4f", 0.1914, 0.5322, 0.6124], ["F", "4f", 0.276, 0.0272, 0.2076]]}}, "notes_on_the_results": {"notes": ["Through its 9 F, Bi shares edges with 2 Bi, and corners with 5 Ta. Through its 6 F, Ta shares corners with 5 Bi.", "The strongest bonds, judged by their lengths, form layers, and the shortest contact between those is Bi–F at 2.64 Å.", "The relaxed crystal is itself among the listed phases, one built by analogy with a form of SbAsF₈.", "No moments survive from a start with parallel spins.", "The band gap is indirect, from the zone-boundary point k = (0.5, 0, 0) to a point near k = (0.21, 0, −0.14). The least direct gap lies at a point near k = (0.33, 0, −0.12). Here k is in the reciprocal axes of the conventional cell."]}, "run_times": {"relaxation_and_ground_state": ["The learned potential PET-MAD, first guess at the structure, which DFT may not use (20 atoms): 15 s on 4 vCPUs (AMD EPYC).", "r²SCAN+rVV10 single point (20 atoms, 36 k-points, spin-polarised): 9 s on 16 vCPUs (AMD EPYC).", "r²SCAN+rVV10 single point (20 atoms, 24 k-points): 11 s on 4 vCPUs (AMD EPYC).", "r²SCAN+rVV10 relaxation, 2 runs (20 atoms): 11 s (126 k-points, 2 steps) and 12 s (36 k-points, 8 steps) on 16 vCPUs (AMD EPYC).", "r²SCAN+rVV10 single point with band energies, 2 runs (20 atoms, 36 k-points): 8 s (bands at 22 k-points) and 18 s (bands at 100 k-points) on 16 vCPUs (AMD EPYC).", "r²SCAN+rVV10 single point with band energies (20 atoms, 36 k-points, bands at 11 k-points): 9 s on 4 vCPUs (AMD EPYC).", "r²SCAN+rVV10+SOC single point with band energies, 2 runs (20 atoms, 24 k-points): 16 s (with a search for the band edges over many further k-points) and 18 s (bands at 15 k-points) on 16 vCPUs (AMD EPYC).", "Together these used 27 vCPU-minutes."]}}